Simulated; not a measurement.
{"material": "amorphous SiO₂/largely crystalline HfO₂ with an oxide layer of 75% Ac and 25% Sr", "family": "dipole layers between amorphous silica and largely crystalline hafnia", "design": {"dopant": "Ac", "codopant": "Sr", "share": 25}, "added_cations_1e14_per_cm2": {"Ac": 5.44, "Sr": 1.81}, "method": "Learned potentials made this structure. NEP89 quenched the two films, and PET-MAD relaxed them, and then, with every mass set to 25 u, melted the middle of the stack at 5000 K, held it at 3200 K for 4.5 ps, cooled it to 1400 K in 9 ps and then to 100 K, and relaxed it. r²SCAN at 500 eV (PAW, Γ point, dipole correction) then relaxed it for up to 12 steps, towards 0.12 eV/Å. Atoms tagged 0 stayed where the potentials put them, and those tagged 2 moved as one body. The undoped stacks' and crystalline oxides' values were calculated beforehand in the DFT code, with the same PAW files. A threshold shift is the vacuum step of a blank, which is the same stack with a layer of HfO₂, less this stack's.", "check_against_measurements": "This method missed its check: for six elements, differences between mean shifts were 0.32 V off, where 0.25 was allowed and predicting no change gives 0.44. That supports a large change's direction, and not its size. The other quantities are unchecked. No measured shift was compared for Ac. Measured with Sr alone, in other stacks: the most negative of five caps of unknown dose (Kirsch et al., Applied Physics Letters, 2008), whose shifts were 0.25 to 0.6 V in size (Sivasubramani et al., VLSI Symposium 2007).", "limits": "There is no silicon channel, gate metal or fixed charge, and the layer was put at the interface by hand. The potentials have no explicit long-range electrostatics. PET-MAD's energies favour large dipoles more than r²SCAN's do, so it probably exaggerates differences between layers. The slab's free faces can set its gap. The melt's height is fixed by an assumed volume for each oxide, which the added thickness mostly repeats.", "note": "This is one small glass. Its step scatters from glass to glass by 0.6 to 1.2 V, depending on the layer, so only the mean of many is a prediction. A state's shares are as the DFT code divides it among the atoms, and another division would give other shares.", "zero_of_the_shifts": "The blank only adds HfO₂ to HfO₂, which should shift nothing, yet its vacuum step lies 0.26 ± 0.05 V from that of the stack with no layer, for an unknown cause. So the zero of these shifts is unsure by about that much, and those from the blank were mostly more negative than the measured ones.", "threshold_shift_of_all_cells_V": {"mean": -0.721, "standard_error": 0.079, "cells": 128, "mean_from_the_stack_with_no_layer": -0.456}, "r2SCAN": {"vacuum_step_hafnia_less_silica_eV": -0.95, "slab_gap_eV": 4.061, "highest_filled_state_shares": {"Si": 0.0, "O": 0.95, "Hf": 0.04, "Ac": 0.01, "Sr": 0.0}, "lowest_empty_state_shares": {"Si": 0.07, "O": 0.67, "Hf": 0.03, "Ac": 0.17, "Sr": 0.05}, "threshold_shift_V": -0.744, "largest_force_left_eV_per_angstrom": 0.055, "dopants": {"Ac": {"effective_coordination_number": 5.46, "oxygen_bond_angstrom": 2.509, "share_of_its_oxygens_on_Si": 0.47, "share_of_its_oxygens_on_Hf": 0.7}, "Sr": {"effective_coordination_number": 4.54, "oxygen_bond_angstrom": 2.503, "share_of_its_oxygens_on_Si": 0.67, "share_of_its_oxygens_on_Hf": 0.33}}, "Si_O_Si_bridges": 41, "oxygens_on_one_Si": 14, "O_O_bonds": 0}, "structure_from_the_learned_potentials": {"cell_angstrom": [10.5, 10.5, 30.0], "elements": "Si O O O O O Si O O O O O Si Si O Si O O O Si O O O Si O Si Si Si O O Si Si O Si Si Si O O O Si Si O Si O O Si O O O O O Si O Si O O O O Si O Si O Si O O O O O O O O O O O O O O O Hf Hf O O O O O Hf Hf Hf Hf O O O O O O O Hf O Hf Hf O Hf O Hf Hf O O O O O Hf O O O O O O Hf O O O Hf O O Hf Hf O Hf O O Hf O Hf Hf O Hf O O O O O O Hf Hf O O O O Ac O O O Sr Ac Ac O Ac O Sr O O Ac Ac", "tags": "1101111100111111100001001000011101100010000010000010101010100010111001111112221212212121112122112122222122211121121221121211111222122122111222111111111111111111111", "positions_angstrom": [[0.013, 3.026, 11.538], [4.311, 3.438, 15.647], [5.498, 1.942, 7.931], [2.786, 3.626, 19.434], [10.122, 2.354, 12.933], [3.632, 7.91, 10.159], [2.558, 6.89, 9.522], [1.539, 9.978, 14.61], [8.62, 5.064, 6.831], [3.021, 6.167, 8.137], [4.308, 10.011, 14.768], [6.933, 4.653, 11.584], [1.744, 6.959, 13.613], [9.402, 7.475, 13.07], [3.0, 8.019, 13.649], [5.517, 5.232, 12.193], [2.297, 5.51, 13.123], [2.45, 4.68, 5.928], [6.457, 4.384, 8.16], [3.416, 8.642, 6.392], [3.221, 0.674, 7.571], [5.306, 9.383, 11.792], [1.993, 8.897, 7.188], [6.089, 3.212, 7.109], [9.714, 8.893, 16.374], [8.752, 9.887, 7.453], [2.376, 6.126, 6.622], [6.188, 8.374, 7.943], [5.011, 3.895, 6.105], [3.907, 1.58, 10.024], [2.601, 4.711, 11.735], [5.118, 8.143, 10.825], [9.232, 0.253, 6.154], [8.319, 5.344, 10.975], [5.686, 3.734, 14.797], [0.744, 7.982, 7.715], [3.233, 3.182, 7.924], [9.786, 8.64, 7.626], [1.13, 7.645, 9.265], [7.53, 5.58, 7.947], [8.826, 3.444, 6.732], [0.48, 1.343, 7.771], [0.002, 1.269, 6.212], [3.533, 9.895, 5.362], [2.25, 5.705, 10.552], [3.462, 3.5, 6.324], [7.404, 2.807, 6.261], [4.726, 8.61, 7.325], [8.807, 0.345, 8.772], [3.287, 2.171, 5.418], [5.502, 5.103, 13.827], [3.953, 1.818, 8.473], [2.829, 0.055, 12.543], [2.821, 0.724, 5.965], [4.201, 4.316, 11.728], [9.991, 2.781, 5.805], [5.388, 6.739, 11.655], [9.069, 2.975, 8.274], [3.667, 3.479, 17.196], [6.768, 6.92, 7.525], [9.789, 1.638, 8.831], [0.836, 6.633, 6.784], [2.978, 9.695, 13.905], [7.237, 9.408, 7.279], [1.369, 6.757, 15.166], [10.339, 1.863, 10.359], [8.214, 5.768, 9.429], [3.229, 7.18, 5.711], [1.272, 0.677, 5.451], [8.659, 6.635, 11.88], [6.016, 2.483, 13.859], [6.132, 8.378, 9.56], [1.497, 7.084, 17.735], [8.826, 5.294, 20.981], [8.723, 1.753, 20.992], [9.976, 5.316, 24.589], [1.919, 5.322, 24.628], [7.487, 3.574, 22.82], [2.057, 1.762, 19.5], [0.771, 0.067, 24.209], [3.548, 0.299, 19.128], [10.014, 3.566, 22.632], [1.92, 8.816, 24.628], [1.41, 7.432, 20.227], [4.721, 5.328, 24.57], [9.977, 0.252, 20.507], [3.352, 8.821, 23.094], [9.793, 3.428, 20.409], [2.254, 5.63, 19.222], [5.88, 5.117, 20.083], [4.722, 1.828, 24.572], [8.903, 10.48, 18.717], [10.013, 7.068, 22.632], [4.762, 7.073, 22.612], [0.8, 1.893, 21.019], [3.024, 4.969, 17.301], [8.604, 5.324, 23.116], [3.891, 8.816, 20.863], [8.604, 1.824, 23.116], [0.772, 7.069, 24.211], [7.489, 7.076, 22.821], [6.012, 0.076, 24.204], [4.721, 8.825, 24.568], [2.604, 8.802, 19.208], [0.773, 3.568, 24.211], [2.233, 0.068, 22.81], [4.761, 3.571, 22.615], [6.063, 10.02, 19.051], [9.171, 7.223, 18.549], [3.902, 7.096, 18.846], [6.014, 3.575, 24.203], [4.971, 3.221, 18.154], [7.192, 0.728, 16.709], [7.161, 5.326, 24.633], [3.519, 1.8, 21.03], [2.236, 3.571, 22.813], [9.976, 8.824, 24.588], [10.304, 7.002, 16.603], [2.696, 2.129, 17.249], [1.923, 1.817, 24.628], [0.539, 7.526, 12.695], [6.014, 7.076, 24.2], [5.984, 2.001, 20.378], [8.31, 3.42, 18.874], [5.046, 6.922, 20.549], [8.553, 1.758, 17.789], [0.025, 2.05, 18.732], [3.353, 1.821, 23.096], [7.164, 1.827, 24.638], [7.486, 0.077, 22.822], [4.725, 3.519, 20.364], [7.161, 8.827, 24.634], [3.352, 5.323, 23.096], [5.013, 0.324, 20.556], [2.233, 7.071, 22.809], [8.604, 8.827, 23.114], [9.14, 8.839, 20.87], [6.779, 7.532, 19.843], [9.592, 2.011, 16.112], [4.76, 0.074, 22.615], [9.981, 1.818, 24.584], [10.012, 0.064, 22.629], [9.959, 6.933, 20.447], [7.609, 8.816, 18.582], [6.898, 4.137, 15.81], [2.98, 9.231, 17.219], [6.731, 8.025, 16.993], [1.608, 3.441, 11.599], [9.073, 3.945, 14.759], [9.2, 6.687, 14.474], [0.428, 5.041, 19.688], [9.428, 5.219, 16.668], [0.315, 10.446, 12.409], [3.594, 7.172, 16.292], [4.853, 1.148, 12.038], [1.102, 10.184, 19.315], [4.872, 0.551, 16.995], [8.959, 9.012, 13.094], [7.663, 9.281, 15.12], [3.487, 5.473, 20.944], [9.541, 4.285, 11.213], [7.317, 5.386, 18.105], [0.764, 0.203, 16.679]]}, "structure_after_r2SCAN": {"cell_angstrom": [10.5, 10.5, 30.0], "elements": "Si O O O O O Si O O O O O Si Si O Si O O O Si O O O Si O Si Si Si O O Si Si O Si Si Si O O O Si Si O Si O O Si O O O O O Si O Si O O O O Si O Si O Si O O O O O O O O O O O O O O O Hf Hf O O O O O Hf Hf Hf Hf O O O O O O O Hf O Hf Hf O Hf O Hf Hf O O O O O Hf O O O O O O Hf O O O Hf O O Hf Hf O Hf O O Hf O Hf Hf O Hf O O O O O O Hf Hf O O O O Ac O O O Sr Ac Ac O Ac O Sr O O Ac Ac", "tags": "1101111100111111100001001000011101100010000010000010101010100010111001111112221212212121112122112122222122211121121221121211111222122122111222111111111111111111111", "positions_angstrom": [[-0.052, 2.987, 11.552], [3.96, 3.396, 15.471], [5.498, 1.942, 7.931], [2.289, 3.423, 19.296], [10.026, 2.268, 12.906], [3.618, 7.882, 10.159], [2.54, 6.869, 9.532], [1.206, 9.89, 14.424], [8.62, 5.064, 6.831], [3.021, 6.167, 8.137], [3.98, 10.088, 14.518], [6.854, 4.533, 11.522], [1.516, 6.831, 13.575], [9.2, 7.386, 13.022], [2.761, 7.904, 13.651], [5.439, 5.126, 12.132], [2.18, 5.423, 13.091], [2.45, 4.68, 5.928], [6.457, 4.384, 8.16], [3.416, 8.642, 6.392], [3.221, 0.674, 7.571], [5.321, 9.256, 11.86], [1.993, 8.897, 7.188], [6.089, 3.212, 7.109], [9.222, 8.71, 16.25], [8.752, 9.887, 7.453], [2.376, 6.126, 6.622], [6.188, 8.374, 7.943], [5.011, 3.895, 6.105], [3.89, 1.574, 10.014], [2.525, 4.657, 11.702], [5.11, 8.076, 10.83], [9.232, 0.253, 6.154], [8.229, 5.27, 10.955], [5.417, 3.636, 14.74], [0.744, 7.982, 7.715], [3.233, 3.182, 7.924], [9.786, 8.64, 7.626], [1.12, 7.638, 9.257], [7.53, 5.58, 7.947], [8.826, 3.444, 6.732], [0.48, 1.343, 7.771], [0.002, 1.269, 6.212], [3.533, 9.895, 5.362], [2.196, 5.664, 10.52], [3.462, 3.5, 6.324], [7.404, 2.807, 6.261], [4.726, 8.61, 7.325], [8.807, 0.345, 8.772], [3.287, 2.171, 5.418], [5.395, 5.028, 13.768], [3.953, 1.818, 8.473], [2.518, -0.211, 12.303], [2.821, 0.724, 5.965], [4.111, 4.239, 11.68], [9.991, 2.781, 5.805], [5.357, 6.629, 11.577], [9.069, 2.975, 8.274], [3.236, 3.322, 17.0], [6.768, 6.92, 7.525], [9.789, 1.638, 8.831], [0.836, 6.633, 6.784], [2.647, 9.582, 13.748], [7.237, 9.408, 7.279], [1.065, 6.604, 15.095], [10.287, 1.844, 10.355], [8.218, 5.722, 9.412], [3.229, 7.18, 5.711], [1.272, 0.677, 5.451], [8.446, 6.598, 11.815], [5.84, 2.421, 13.793], [6.111, 8.359, 9.556], [1.081, 6.959, 17.655], [8.341, 5.102, 20.824], [8.261, 1.541, 20.863], [9.496, 5.11, 24.444], [1.439, 5.115, 24.483], [7.008, 3.367, 22.675], [1.571, 1.566, 19.346], [0.291, -0.14, 24.064], [3.055, 0.108, 18.976], [9.534, 3.359, 22.486], [1.441, 8.609, 24.483], [0.932, 7.237, 20.107], [4.241, 5.121, 24.425], [9.497, 0.032, 20.36], [2.872, 8.614, 22.948], [9.313, 3.229, 20.259], [1.77, 5.432, 19.085], [5.408, 4.913, 19.998], [4.243, 1.621, 24.426], [8.426, 10.283, 18.6], [9.533, 6.861, 22.487], [4.282, 6.866, 22.466], [0.323, 1.685, 20.866], [2.562, 4.79, 17.169], [8.124, 5.117, 22.971], [3.394, 8.612, 20.725], [8.124, 1.617, 22.971], [0.292, 6.862, 24.065], [7.01, 6.869, 22.675], [5.532, -0.131, 24.058], [4.241, 8.619, 24.422], [2.113, 8.586, 19.031], [0.293, 3.361, 24.066], [1.753, -0.139, 22.665], [4.281, 3.364, 22.47], [5.581, 9.816, 18.94], [8.703, 7.095, 18.413], [3.449, 6.894, 18.726], [5.534, 3.368, 24.058], [4.497, 3.039, 18.008], [6.763, 0.422, 16.622], [6.681, 5.119, 24.488], [3.021, 1.595, 20.893], [1.756, 3.364, 22.668], [9.497, 8.618, 24.443], [9.925, 6.845, 16.463], [2.27, 1.984, 17.011], [1.443, 1.611, 24.483], [0.328, 7.368, 12.623], [5.534, 6.869, 24.055], [5.478, 1.79, 20.262], [7.847, 3.182, 18.762], [4.587, 6.722, 20.404], [8.101, 1.546, 17.643], [-0.443, 1.848, 18.574], [2.873, 1.614, 22.951], [6.684, 1.62, 24.493], [7.006, -0.129, 22.676], [4.241, 3.313, 20.197], [6.681, 8.62, 24.489], [2.872, 5.116, 22.951], [4.501, 0.112, 20.413], [1.753, 6.864, 22.664], [8.124, 8.62, 22.969], [8.659, 8.637, 20.772], [6.278, 7.343, 19.59], [9.122, 1.791, 15.963], [4.28, -0.133, 22.47], [9.501, 1.611, 24.439], [9.532, -0.142, 22.484], [9.486, 6.754, 20.3], [7.101, 8.665, 18.321], [6.555, 3.971, 15.841], [2.585, 9.027, 17.043], [6.14, 7.887, 16.752], [1.535, 3.386, 11.562], [8.736, 3.784, 14.659], [8.945, 6.552, 14.384], [-0.051, 4.849, 19.56], [9.097, 5.06, 16.592], [0.052, 10.347, 12.248], [3.355, 6.964, 16.231], [4.603, 0.995, 12.128], [0.624, 9.977, 19.168], [4.408, 0.368, 16.871], [8.767, 8.924, 13.046], [7.203, 9.144, 14.891], [3.004, 5.273, 20.802], [9.476, 4.255, 11.247], [6.943, 5.218, 18.063], [0.326, 0.008, 16.51]]}, "run_times": ["melt and quench of 2 cells with the learned potential PET-MAD, 64 runs (163 atoms): 2,123 to 6,211 s each on 4 vCPUs (AMD EPYC, Intel Xeon).", "r²SCAN relaxation, 128 runs (163 atoms): 343 to 2,501 s each on 16 vCPUs (AMD EPYC, Intel Xeon).", "HSE06 single point, 4 runs (163 atoms): 776 to 2,224 s each on 16 vCPUs (AMD EPYC, Intel Xeon)."]}